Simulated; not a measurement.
{"formula": "YPt3Si", "space_group": "P4mm", "property": "optical response and colour of a metal", "method": {"name": "r²SCAN", "program": "dft", "known_error": "In our tests on 21 metals, its reflectance near 633 nm missed the measured one by 4 percentage points in the median, but by 19 to 28 in copper, TiN and AuAl₂, and in an earlier test by 38 in VN."}, "notes": ["The spectrum is that of independent particles, without local fields or spin–orbit coupling. The free electrons' damping isn't calculated, but taken as 0.1 eV. The transitions between bands are smeared by 0.1 eV, and their lifetimes, which would smooth peaks and dips, are left out.", "A reflectance is a flat surface's at normal incidence, and the colour is that of its mirror reflection in daylight. They and ε are means over polarisations. The film is free-standing and has that mean ε, and the sunlight is AM1.5G. The sphere is far smaller than the wavelength, and a value for a range is a mean over photon energy.", "The lowest plasmon is taken as the first energy at which ε₁ rises through zero with an ε₂ under 2, or under 5 if that zero is sharp. The strongest peak of energy loss can lie far higher. Over 8 eV ε₁ often grazes zero, so the plasmon can be many eV wide, and another zero could have counted. Its energy hasn't been tested against measurement."], "structure": {"cell": {"a": 4.02, "c": 5.466}, "sites": [["Y", "1a", 0, 0, 0], ["Pt", "1b", 0.5, 0.5, 0.153], ["Pt", "2c", 0.5, 0, 0.5071], ["Si", "1b", 0.5, 0.5, 0.7401]], "relaxed_in": "r²SCAN", "starting_structure": "a calculated one, made by putting other elements into a structure from the Materials Project or the Crystallography Open Database and relaxing it with the learned potential PET-OMat"}, "values": {"unscreened_plasma_energy_of_free_electrons_eV": 4.97, "least_unscreened_plasma_energy_over_polarisations_eV": 4.52, "polarisation_of_plasmon_and_onset": "along c", "lowest_plasmon_eV": 8.28, "interband_onset_eV": null, "reflectance_percent": {"450 nm": 52, "550 nm": 57, "633 nm": 62, "650 nm": 63}, "permittivity_at_633_nm": {"ε1": -8.0, "ε2": 22}, "interband_ε2": {"0.5 eV": 19, "0.75 eV": 20, "1 eV": 34, "1.25 eV": 39, "1.5 eV": 34, "2 eV": 21, "3 eV": 12, "5 eV": 6.2}, "plasmonic_quality_−ε1/ε2_at_633_nm": 0.36, "colour_CIELAB": {"L*": 80, "a*": 1, "b*": 5, "C*": 5}, "sunlight_absorbed_by_an_opaque_piece_percent": 39, "daylight_through_a_10_nm_film_percent": 24, "width_of_hyperbolic_range_eV": 0.0, "absorption_of_a_small_sphere_in_water_um2_per_um3": {"400 to 700 nm": 17, "700 to 1350 nm": 4.1}, "mean_interband_ε2_from_800_to_2500_nm": 30}, "ground_state": {"method": "r²SCAN", "program": "dft", "energy_above_hull_meV_per_atom": 0, "magnetic_order": "none"}, "notes_on_the_results": {"notes": ["The free electrons' plasma energy is 4.97 eV (4.5 across c and 5.8 along c). The plasmon is given for light polarised along c, where the crystal conducts best. That polarisation's ε₁ first rises through zero at 2.19 eV, but with an ε₂ of 12 that is too damped to count as a plasmon. The lowest zero that is sharp, or has little loss, is the plasmon at 8.28 eV.", "Up to 8 eV, the mean ε₂ of the transitions between bands has a local peak of 39 at 1.2 eV. For light polarised along c, the ε₂ of the transitions between bands is already over 1 at 0.3 eV, the lowest energy that is looked at, so no onset is given. A clear window, in which it stays under 1 just above the plasmon, is looked for only where the plasmon lies under 5 eV.", "At 633 nm, by axis, ε is −10 + 27i across c and −4.0 + 12i along c. Depending on the polarisation, it reflects 66% across c and 54% along c, a contrast of 12 points.", "The absorption of a small sphere of it in water has no strong, clear peak between 0.5 and 5 eV, but rises to 74 μm² per μm³ by 5 eV. The sphere's plasmon needs ε₁ near −3.5 and a small ε₂.", "From 2.19 eV to 3.27 eV, ε₁ is negative for one polarisation and positive for another, and that is the widest of several such stretches. But to count as hyperbolic it has to be larger in size than ε₂ in both, and no such range is 0.05 eV wide. Within that stretch it comes nearest at 3.00 eV, where ε is −3.1 + 12i across c and 2.1 + 13i along c."]}, "run_times": {"this_property": ["r²SCAN single point with independent-particle optics (5 atoms, 640 k-points, 320-point k-mesh for the optics, 83 bands, k·p interpolation between the k-points): 41 s on 4 vCPUs (AMD EPYC)."]}}